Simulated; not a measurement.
{"formula": "Pd5As", "space_group": "C2/m", "property": "relaxed structure and formation energy", "method": {"name": "r²SCAN", "program": "dft", "known_error": "On alloys and other crystals with few anions or none in our tests, it missed measured formation enthalpies by 0.05 eV per atom and volumes by 1.5% on average. Its competing phases and elements may have used one too. Put on one zero, their energies agreed within 0.13 meV per atom in nine of ten, but about one magnetic run in fifty ended in another state."}, "notes": ["A learned potential took the relaxation's first steps, and DFT finished it. No distortion of lower symmetry was looked for, except any that an order of spins or orbitals brings, so the crystal may be unstable against one.", "The hull is built from a list of measured and predicted phases of these elements, in the same method. Most of those were relaxed by a learned potential and then loosely by DFT, which in a few left the potential's cell as it was.", "In our tests the cohesive energies of 22 transition metals missed by 0.4 eV per atom on average, and a compound carries its elements' errors in proportion.", "The states at the Fermi level are averaged over about 0.1 eV.", "A label such as Pd1 counts that element's sites, in the structure's order.", "Our list of phases has no other structure of this formula, so none was compared."], "structure": {"cell": {"a": 5.556, "b": 7.755, "c": 8.515, "beta": 98.83}, "sites": [["Pd", "4g", 0, 0.1832, 0], ["Pd", "4i", 0.2568, 0, 0.5065], ["Pd", "4i", 0.3572, 0, 0.8522], ["Pd", "8j", 0.0372, 0.239, 0.6743], ["As", "4i", 0.2274, 0, 0.2137]], "relaxed_in": "r²SCAN", "before_relaxation": {"source": "a calculated one from the Materials Project", "space_group": "C2/m", "cell": {"a": 5.568, "b": 7.764, "c": 8.515, "beta": 98.63}, "sites": [["Pd", "4g", 0, 0.1834, 0], ["Pd", "4i", 0.2563, 0, 0.5061], ["Pd", "4i", 0.3558, 0, 0.8521], ["Pd", "8j", 0.0361, 0.2394, 0.6743], ["As", "4i", 0.2283, 0, 0.2128]]}}, "values": {"formation_energy_eV_per_atom": -0.273, "energy_above_hull_meV_per_atom": 0, "cohesive_energy_eV_per_atom": 4.17, "band_gap_eV": 0.0, "states_at_fermi_level_per_eV_per_atom": 0.49, "unenhanced_sommerfeld_coefficient_mJ_per_K2_per_mol_of_atoms": 1.16, "density_g_per_cm3": 11.12, "volume_Å3_per_atom": 15.11, "magnetic_order": "none", "dimensions_of_bonding": 3, "is_polar": false, "nearest_neighbours_Å": {"Pd–As": 2.46}, "neighbours": {"Pd1": "2 As at 2.49 Å (111° apart) and 9 Pd at 2.82 to 2.97 Å", "Pd2": "1 As at 2.47 Å and 11 Pd at 2.72 to 2.91 Å", "Pd3": "1 As at 2.46 Å and 10 Pd at 2.76 to 2.91 Å [2 more As at 3.21 to 3.27 Å]", "Pd4": "2 As at 2.52 and 2.63 Å and 10 Pd at 2.74 to 2.93 Å", "As": "8 Pd at 2.46 to 2.63 Å"}, "lowest_mixture_of_other_formulas": [{"formula": "Pd6As", "space_group": "P4/mmm", "share_of_atoms": 0.778, "formation_energy_eV_per_atom": -0.225, "structure_is_from": "Alexandria"}, {"formula": "Pd3As", "space_group": "I-4", "share_of_atoms": 0.222, "formation_energy_eV_per_atom": -0.368, "structure_is_from": "the Materials Project"}], "energy_above_that_mixture_meV_per_atom": -17}, "measured": ["Measured at an unlisted temperature, in space group C2: a = 5.520 Å, b = 7.739 Å, c = 8.426 Å and β = 98.99° (Matkovic and Schubert, Journal of the Less-Common Metals 58, P1, 1978; COD 1541209). The relaxed volume is 2.0% larger. The relaxed crystal is more symmetric than the measured one: its cell's shape differs by strains of up to 0.5%, and its atoms are displaced by up to 0.21 Å.", "Measured on AsPd5 (complex): band gap 0 eV (a metal, no gap).", "Measured on Pd5As (monoclinic): density 11.37 g/cm³ (single crystal, calculated from X-ray cell, X-ray diffraction).", "Measured on Pd5As (monoclinic): density 11.33 g/cm³ (single crystal, measured density).", "Measured on AsPd5 (C2): volume 14.81 Å³/atom (diffraction)."], "notes_on_the_results": {"notes": ["The formation energy is relative to fcc Pd (ferromagnetic in r²SCAN, unlike the real metal; the moments lower it by about 10 meV per atom) and black As (not its usual form).", "The relaxed crystal is itself among the listed phases, one from the Materials Project, and the Materials Project or the COD lists a sample in its space group.", "No lower state came from starting with parallel spins."]}, "run_times": {"relaxation_and_ground_state": ["The learned potential PET-MAD, first guess at the structure, which DFT may not use (12 atoms): 11 s on 4 vCPUs (AMD EPYC).", "r²SCAN single point, 2 runs (12 atoms): 19 s (180 k-points, light settings) and 24 s (63 k-points, spin-polarised) on 4 vCPUs (AMD EPYC).", "r²SCAN single point, 3 runs (12 atoms): from 9 s (180 k-points, spin-polarised, light settings) to 20 s (540 k-points) on 16 vCPUs (AMD EPYC), summing to 39 s.", "r²SCAN relaxation (12 atoms, 240 k-points, 5 steps): 19 s on 16 vCPUs (AMD EPYC).", "r²SCAN single point with band energies (12 atoms, 252 k-points, bands at 324 k-points): 22 s on 16 vCPUs (AMD EPYC).", "Together these used 25 vCPU-minutes."]}}